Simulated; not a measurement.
{"formula": "CuCdGaS3", "space_group": "Cm", "property": "point defect", "of": {"defect": "Cu vacancy"}, "method": {"name": "HSE06 supercell at one k-point, with the atoms held where r²SCAN left them after a search in PBEsol, and corrected for its size", "program": "VASP 6.6.1, with our DFT code for the band gap and the permittivities, our DFT code for the step to the valence-band top, and pydefect 0.10.1 for the correction", "known_error": "This sort of defect wasn't checked systematically, but donors' levels deeper than 0.1 eV were 0.3 eV from measured ones on average, and anion vacancies' 0.5 eV; it binds localised holes less deeply than our study in r²SCAN, by up to 2 eV in the widest gaps. Any check of this hybrid's levels against measurement, here or in the notes, used r²SCAN's step from the supercell's highest filled level to the valence-band top. None was repeated with the hybrid's own step, which is used here. That step is calculated in our DFT code, and is taken to be the same in VASP."}, "notes": ["Charges from +1 to −1 were calculated, in a supercell of 48 atoms whose images lie 9.5 Å apart. There, at one mean-value k-point, away from Γ, VASP relaxed six defect structures with PBEsol, and then, with r²SCAN, the best at each charge that the defect held. A relaxation stops, often at its first step in the second functional, once it is predicted to gain under 4 meV more in the first or 8 meV in the second, and that gain is counted. One that runs out of steps may have up to 50 meV left. The size correction (after Kumagai and Oba) uses a static permittivity of 9.8 to 11.1 by axis.", "A shallow level's depth isn't the hybrid's own, since the model takes its mass and permittivity from the study in r²SCAN.", "The remaining notes are on the crystal's structure and ground state.", "r²SCAN puts Cu's and Ag's filled d levels too high, so such a compound's gap is typically 0.6 to 1.1 eV too narrow, and can close."], "structure": {"cell": {"a": 12.859, "b": 3.847, "c": 5.548, "beta": 115.39}, "sites": [["Cu", "2a", 0, 0, 0], ["Cd", "2a", 0.3315, 0, 0.3166], ["Ga", "2a", 0.6579, 0, 0.6318], ["S", "2a", 0.1497, 0, 0.87], ["S", "2a", 0.5075, 0, 0.2279], ["S", "2a", 0.8307, 0, 0.6121]], "relaxed_in": "r²SCAN", "starting_structure": "a calculated one, made by putting other elements into a structure from the Materials Project or the Crystallography Open Database and relaxing it with the learned potential PET-OMat"}, "values": {"host_band_gap_eV": 1.42, "stable_charges": [0, -1], "further_charges_may_be_stable": true, "transition_levels": [{"charges": "0/-1", "above_valence_band_eV": 0.07, "below_conduction_band_eV": 1.35, "kind": "shallow acceptor"}]}, "ground_state": {"method": "r²SCAN", "program": "our DFT code", "energy_above_hull_meV_per_atom": 28, "magnetic_order": "none"}, "notes_on_the_results": {"notes": ["VASP then ran HSE06 on two of the defect's structures and on the perfect cell, with the atoms held. Those are the states that were stable in r²SCAN or might become so, and the hybrid hasn't tested any other charge. The valence-band top is the perfect cell's highest level, moved by HSE06's own step from its k-point to the true top, and the gap of 1.4 eV is HSE06's by our DFT code. The step from the perfect cell's highest filled level to the valence-band top is 0.42 eV, by two HSE06 runs in our DFT code on r²SCAN's structures: the perfect supercell at its one k-point, and the crystal's own cell on a k-mesh. Having only one k-point shifts that level, usually downwards through the exact exchange, and counting the step from it cancels that error.", "As the Fermi level rises through the gap, the defect's charge goes from 0 to −1. (0/−1) is shallow: no deeper state of its hole was found, and a hydrogen-like model with a calculated band mass of 0.5 free-electron masses binds it by roughly 0.065 eV. No positive state was found to be stable in the gap (but no starting structure put a second hole into the first one's distortion).", "Counting from the valence-band top, the study from r²SCAN's energies, in the same gap, has (0/−1) at 0.19 eV. That study's energy at a charge of 0 isn't plain r²SCAN's, whose self-interaction tends to spread a carrier. The trapped hole's energy is taken from its orbital, as calculated in the same structure without that carrier.", "At a charge of −1, its 4 nearest S (at first 2.28 to 2.33 Å away) move about 0.05 Å inwards."]}, "run_times": {"this_property": ["Our DFT code, r²SCAN single point (6 atoms, 64 k-points): 9 s on 4 vCPUs (AMD EPYC).", "Our DFT code, HSE06 single point with band energies (6 atoms, 135 k-points, bands at 1 k-point): 70 s on 16 vCPUs (AMD EPYC).", "Our DFT code, r²SCAN single point with band energies (6 atoms, 144 k-points, bands at 4 k-points): 10 s on 4 vCPUs (AMD EPYC).", "Our DFT code, r²SCAN DFPT Γ-point phonons, permittivity and Born charges with their ground state (6 atoms, 320 k-points, further k-points of its own for the field's response): 63 s on 16 vCPUs (AMD EPYC).", "pydefect, finite-size charge corrections, 11 runs: 2 to 3 s each on 4 vCPUs (AMD EPYC), summing to 26 s.", "Our DFT code, HSE06 single point of the perfect supercell for the step to the valence-band top (48 atoms, 1 k-point): 11 s on 16 vCPUs (Intel Xeon).", "Our DFT code, HSE06 single point with band edges for the step to the valence-band top (6 atoms, 175 k-points): 12 s on 16 vCPUs (Intel Xeon).", "Its runs, timed or not, include those on the perfect crystal, and the semilocal search for the defect's structures."]}}